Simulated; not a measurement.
{"material": "amorphous SiO₂/largely crystalline HfO₂ with an oxide layer of 75% Ac and 25% Y", "family": "dipole layers between amorphous silica and largely crystalline hafnia", "design": {"dopant": "Y", "codopant": "Ac", "share": 75}, "added_cations_1e14_per_cm2": {"Ac": 5.44, "Y": 1.81}, "method": "Learned potentials made this structure. NEP89 quenched the two films, and PET-MAD relaxed them, and then, with every mass set to 25 u, melted the middle of the stack at 5000 K, held it at 3200 K for 4.5 ps, cooled it to 1400 K in 9 ps and then to 100 K, and relaxed it. r²SCAN at 500 eV (PAW, Γ point, dipole correction) then relaxed it for up to 12 steps, towards 0.12 eV/Å. Atoms tagged 0 stayed where the potentials put them, and those tagged 2 moved as one body. The undoped stacks' and crystalline oxides' values were calculated beforehand in the DFT code, with the same PAW files. A threshold shift is the vacuum step of a blank, which is the same stack with a layer of HfO₂, less this stack's.", "check_against_measurements": "This method missed its check: for six elements, differences between mean shifts were 0.32 V off, where 0.25 was allowed and predicting no change gives 0.44. That supports a large change's direction, and not its size. The other quantities are unchecked. No measured shift was compared for Ac. Measured with Y alone, in other stacks: −0.14 V for 0.1 nm of its oxide, and −0.22 V for 0.7 nm (Zheng et al., IEEE Transactions on Electron Devices, 2022).", "limits": "There is no silicon channel, gate metal or fixed charge, and the layer was put at the interface by hand. The potentials have no explicit long-range electrostatics. PET-MAD's energies favour large dipoles more than r²SCAN's do, so it probably exaggerates differences between layers. The slab's free faces can set its gap. The melt's height is fixed by an assumed volume for each oxide, which the added thickness mostly repeats.", "note": "This is one small glass. Its step scatters from glass to glass by 0.6 to 1.2 V, depending on the layer, so only the mean of many is a prediction. A state's shares are as the DFT code divides it among the atoms, and another division would give other shares.", "zero_of_the_shifts": "The blank only adds HfO₂ to HfO₂, which should shift nothing, yet its vacuum step lies 0.26 ± 0.05 V from that of the stack with no layer, for an unknown cause. So the zero of these shifts is unsure by about that much, and those from the blank were mostly more negative than the measured ones.", "threshold_shift_of_all_cells_V": {"mean": -0.555, "standard_error": 0.07, "cells": 128, "mean_from_the_stack_with_no_layer": -0.291}, "r2SCAN": {"vacuum_step_hafnia_less_silica_eV": -1.815, "slab_gap_eV": 3.533, "highest_filled_state_shares": {"O": 0.93, "Si": 0.0, "Hf": 0.01, "Y": 0.02, "Ac": 0.04}, "lowest_empty_state_shares": {"O": 0.39, "Si": 0.0, "Hf": 0.61, "Y": 0.0, "Ac": 0.0}, "threshold_shift_V": 0.126, "largest_force_left_eV_per_angstrom": 0.116, "dopants": {"Ac": {"effective_coordination_number": 5.23, "oxygen_bond_angstrom": 2.499, "share_of_its_oxygens_on_Si": 0.5, "share_of_its_oxygens_on_Hf": 0.46}, "Y": {"effective_coordination_number": 5.26, "oxygen_bond_angstrom": 2.233, "share_of_its_oxygens_on_Si": 0.2, "share_of_its_oxygens_on_Hf": 0.6}}, "Si_O_Si_bridges": 42, "oxygens_on_one_Si": 12, "O_O_bonds": 0}, "structure_from_the_learned_potentials": {"cell_angstrom": [10.5, 10.5, 30.0], "elements": "O O O O O O O O O Si O O Si Si O Si Si Si O O O O O O O Si O O O O O Si O O O O O O O O O O Si Si Si O Si O O O Si O O O Si Si O O Si Si Si O Si O Si Si O O Si O Si Si O Hf O O O O O O O Hf Hf O O O Hf Hf O Hf O O O Hf Hf O Hf O O O Hf O O O O O O Hf O O O O Hf O O Hf O Hf Hf O O O O Hf O Hf O O O O O Hf O Hf Hf O Hf Hf O Hf O Hf O O O Y O Ac Ac O O O Ac Ac Y O Ac O O O O O Ac O", "tags": "10010001001010111010110111011000110111100011001000000010111011111011000022212112122111212112221111111212121121222111112212211211122222122122212211111111111111111111", "positions_angstrom": [[4.475, 1.305, 9.662], [7.977, 2.748, 7.08], [0.426, 9.484, 7.663], [10.201, 8.62, 12.66], [2.584, 2.646, 5.953], [4.185, 0.449, 6.414], [9.515, 9.741, 5.476], [1.868, 5.726, 10.237], [2.039, 4.202, 7.979], [7.746, 1.691, 8.276], [8.918, 0.353, 12.208], [6.371, 1.012, 7.819], [2.822, 1.242, 9.615], [0.568, 9.525, 6.036], [2.334, 8.935, 15.278], [5.461, 5.575, 9.716], [2.112, 6.472, 11.651], [9.56, 9.828, 8.45], [6.418, 10.082, 10.328], [1.297, 8.131, 5.539], [8.286, 6.017, 10.495], [2.314, 10.252, 10.086], [8.597, 4.931, 5.839], [7.94, 8.422, 11.539], [7.248, 2.021, 9.818], [0.374, 2.497, 15.292], [0.085, 3.268, 6.451], [10.422, 7.238, 14.792], [5.959, 7.183, 9.767], [8.351, 9.051, 7.695], [9.152, 0.88, 8.28], [5.559, 10.349, 7.072], [5.737, 1.661, 11.944], [0.861, 6.091, 12.613], [2.138, 6.81, 7.714], [2.261, 2.328, 10.629], [9.742, 9.452, 10.023], [5.339, 4.926, 14.035], [3.479, 6.108, 12.487], [9.245, 4.48, 8.423], [2.243, 1.184, 8.105], [7.773, 6.522, 7.79], [7.737, 6.86, 11.792], [2.901, 9.371, 11.267], [9.147, 3.828, 6.914], [1.614, 5.299, 5.656], [5.062, 5.687, 12.606], [8.038, 7.598, 5.453], [1.598, 0.23, 5.703], [6.657, 4.666, 9.05], [1.607, 3.85, 6.461], [4.051, 5.562, 8.973], [10.165, 6.702, 6.819], [6.602, 9.758, 5.932], [5.921, 1.174, 10.427], [1.216, 6.734, 6.379], [9.337, 2.812, 14.943], [3.05, 10.255, 12.596], [5.538, 8.804, 9.786], [2.69, 1.112, 6.536], [5.064, 5.735, 15.538], [1.994, 8.056, 11.466], [10.209, 7.052, 13.22], [4.33, 8.725, 10.853], [9.204, 9.445, 11.562], [8.066, 5.465, 8.97], [5.288, 4.874, 11.207], [8.745, 6.382, 12.993], [8.619, 6.443, 6.417], [5.19, 9.317, 8.304], [2.451, 5.576, 8.727], [8.099, 9.102, 6.083], [5.673, 3.872, 22.73], [4.204, 7.373, 24.117], [2.908, 2.126, 24.492], [7.22, 7.373, 18.733], [5.35, 9.123, 24.542], [7.325, 0.207, 18.73], [0.265, 8.559, 17.058], [8.203, 3.874, 22.54], [6.64, 0.517, 14.625], [6.79, 5.623, 23.02], [1.539, 2.126, 23.017], [1.868, 2.151, 20.82], [6.983, 5.654, 20.834], [4.376, 5.615, 20.436], [1.54, 9.125, 23.015], [0.638, 5.401, 19.177], [0.101, 2.123, 24.544], [5.972, 2.162, 19.09], [3.884, 1.413, 14.774], [2.909, 9.128, 24.489], [2.907, 5.629, 24.491], [4.203, 0.373, 24.12], [8.355, 4.061, 20.439], [4.688, 3.786, 18.718], [3.319, 3.859, 20.435], [4.488, 2.182, 20.673], [10.053, 3.565, 19.55], [10.384, 5.822, 17.414], [7.111, 0.275, 16.511], [2.953, 7.375, 22.532], [1.884, 9.141, 20.869], [5.348, 5.622, 24.542], [4.794, 0.434, 18.952], [8.158, 5.626, 24.496], [7.423, 2.104, 20.72], [0.843, 2.122, 18.929], [0.423, 3.875, 22.73], [9.516, 5.888, 20.296], [0.424, 7.375, 22.729], [0.102, 9.124, 24.542], [9.454, 7.374, 24.122], [1.592, 3.523, 14.901], [9.459, 8.876, 20.172], [5.766, 5.596, 18.835], [2.049, 3.901, 18.768], [3.204, 7.338, 20.374], [4.202, 3.872, 24.12], [8.204, 0.374, 22.538], [4.595, 7.355, 18.642], [8.16, 2.126, 24.497], [8.205, 7.373, 22.538], [3.332, 0.396, 20.438], [4.342, 9.055, 20.514], [6.791, 2.125, 23.022], [6.972, 9.119, 20.832], [1.85, 5.55, 20.909], [4.594, 7.199, 15.105], [2.953, 0.375, 22.534], [5.675, 0.375, 22.73], [9.456, 0.373, 24.121], [0.425, 0.374, 22.726], [1.539, 5.626, 23.016], [5.708, 9.084, 18.963], [5.35, 2.123, 24.547], [6.791, 9.124, 23.02], [8.406, 0.17, 20.408], [5.677, 7.373, 22.729], [9.453, 3.874, 24.124], [8.159, 9.127, 24.495], [8.206, 7.386, 20.494], [2.951, 3.875, 22.536], [0.101, 5.625, 24.545], [6.252, 6.796, 12.473], [0.286, 9.625, 15.06], [2.16, 0.532, 18.758], [3.496, 2.661, 16.632], [2.668, 2.218, 12.937], [1.826, 7.161, 18.879], [0.687, 2.139, 16.904], [10.007, 0.758, 19.434], [8.634, 7.229, 16.6], [2.046, 6.842, 16.248], [0.736, 9.292, 18.978], [6.229, 5.721, 16.69], [7.708, 2.02, 13.28], [5.822, 9.362, 16.885], [8.674, 9.628, 15.974], [6.061, 1.976, 17.094], [7.192, 4.002, 18.869], [0.79, 1.15, 14.409], [4.478, 9.59, 14.485], [3.789, 4.974, 16.188]]}, "structure_after_r2SCAN": {"cell_angstrom": [10.5, 10.5, 30.0], "elements": "O O O O O O O O O Si O O Si Si O Si Si Si O O O O O O O Si O O O O O Si O O O O O O O O O O Si Si Si O Si O O O Si O O O Si Si O O Si Si Si O Si O Si Si O O Si O Si Si O Hf O O O O O O O Hf Hf O O O Hf Hf O Hf O O O Hf Hf O Hf O O O Hf O O O O O O Hf O O O O Hf O O Hf O Hf Hf O O O O Hf O Hf O O O O O Hf O Hf Hf O Hf Hf O Hf O Hf O O O Y O Ac Ac O O O Ac Ac Y O Ac O O O O O Ac O", "tags": "10010001001010111010110111011000110111100011001000000010111011111011000022212112122111212112221111111212121121222111112212211211122222122122212211111111111111111111", "positions_angstrom": [[4.506, 1.292, 9.629], [7.977, 2.748, 7.08], [0.426, 9.484, 7.663], [10.267, 8.586, 12.583], [2.584, 2.646, 5.953], [4.185, 0.449, 6.414], [9.515, 9.741, 5.476], [1.85, 5.636, 10.221], [2.039, 4.202, 7.979], [7.746, 1.691, 8.276], [9.022, 0.37, 12.141], [6.371, 1.012, 7.819], [2.855, 1.226, 9.606], [0.568, 9.525, 6.036], [2.496, 8.9, 15.318], [5.466, 5.59, 9.7], [2.139, 6.422, 11.6], [9.56, 9.828, 8.45], [6.472, 10.078, 10.282], [1.297, 8.131, 5.539], [8.294, 6.03, 10.493], [2.39, 10.211, 10.03], [8.597, 4.931, 5.839], [7.951, 8.442, 11.581], [7.252, 2.03, 9.812], [0.39, 2.406, 15.332], [0.085, 3.268, 6.451], [10.563, 7.217, 14.72], [5.956, 7.192, 9.753], [8.351, 9.051, 7.695], [9.152, 0.88, 8.28], [5.559, 10.349, 7.072], [5.752, 1.591, 11.944], [0.886, 6.053, 12.554], [2.138, 6.81, 7.714], [2.275, 2.302, 10.606], [9.748, 9.396, 9.994], [5.421, 4.815, 13.948], [3.508, 6.094, 12.451], [9.245, 4.48, 8.423], [2.243, 1.184, 8.105], [7.773, 6.522, 7.79], [7.76, 6.877, 11.8], [2.91, 9.326, 11.237], [9.147, 3.828, 6.914], [1.614, 5.299, 5.656], [5.094, 5.667, 12.584], [8.038, 7.598, 5.453], [1.598, 0.23, 5.703], [6.657, 4.666, 9.05], [1.607, 3.85, 6.461], [4.051, 5.562, 8.973], [10.165, 6.702, 6.819], [6.602, 9.758, 5.932], [5.938, 1.157, 10.419], [1.216, 6.734, 6.379], [9.338, 2.738, 15.079], [2.932, 10.138, 12.61], [5.558, 8.812, 9.789], [2.69, 1.112, 6.536], [5.171, 5.602, 15.461], [2.029, 7.978, 11.304], [10.266, 7.043, 13.164], [4.4, 8.758, 10.919], [9.245, 9.436, 11.542], [8.066, 5.465, 8.97], [5.326, 4.884, 11.18], [8.786, 6.384, 12.989], [8.619, 6.443, 6.417], [5.19, 9.317, 8.304], [2.451, 5.576, 8.727], [8.099, 9.102, 6.083], [5.931, 3.714, 22.666], [4.461, 7.214, 24.053], [3.166, 1.968, 24.428], [7.374, 7.189, 18.676], [5.608, 8.964, 24.479], [7.526, 0.06, 18.658], [0.381, 8.45, 17.032], [8.461, 3.716, 22.476], [6.769, 0.425, 14.558], [7.048, 5.464, 22.957], [1.797, 1.967, 22.953], [2.077, 1.999, 20.787], [7.192, 5.498, 20.811], [4.584, 5.467, 20.363], [1.798, 8.966, 22.951], [0.813, 5.25, 19.114], [0.359, 1.964, 24.48], [6.167, 2.017, 19.005], [3.952, 1.293, 14.723], [3.167, 8.969, 24.426], [3.165, 5.47, 24.427], [4.461, 0.214, 24.056], [8.536, 3.912, 20.366], [4.858, 3.631, 18.66], [3.518, 3.708, 20.353], [4.689, 2.026, 20.612], [10.238, 3.411, 19.52], [10.57, 5.683, 17.377], [7.306, 0.174, 16.4], [3.211, 7.216, 22.469], [2.104, 8.988, 20.824], [5.606, 5.464, 24.479], [4.988, 0.282, 18.877], [8.416, 5.467, 24.432], [7.621, 1.951, 20.67], [1.009, 1.963, 18.902], [0.681, 3.717, 22.667], [9.702, 5.731, 20.237], [0.682, 7.216, 22.666], [0.36, 8.966, 24.479], [9.712, 7.216, 24.059], [1.61, 3.436, 14.974], [9.641, 8.707, 20.094], [5.924, 5.446, 18.712], [2.218, 3.734, 18.717], [3.411, 7.19, 20.288], [4.46, 3.713, 24.057], [8.461, 0.216, 22.474], [4.759, 7.207, 18.563], [8.418, 1.968, 24.434], [8.463, 7.215, 22.474], [3.546, 0.244, 20.356], [4.548, 8.903, 20.423], [7.049, 1.966, 22.959], [7.169, 8.954, 20.779], [2.066, 5.391, 20.853], [4.68, 7.056, 15.011], [3.211, 0.216, 22.47], [5.933, 0.216, 22.666], [9.714, 0.214, 24.057], [0.682, 0.216, 22.662], [1.796, 5.467, 22.953], [5.903, 8.933, 18.845], [5.608, 1.965, 24.483], [7.049, 8.965, 22.956], [8.582, 0.003, 20.331], [5.935, 7.215, 22.665], [9.711, 3.715, 24.06], [8.417, 8.968, 24.431], [8.388, 7.224, 20.419], [3.209, 3.716, 22.472], [0.358, 5.466, 24.481], [6.277, 6.79, 12.48], [0.471, 9.564, 15.053], [2.359, 0.399, 18.704], [3.578, 2.493, 16.598], [2.629, 2.103, 12.95], [1.999, 7.018, 18.835], [0.757, 1.926, 16.906], [10.217, 0.596, 19.461], [8.789, 7.125, 16.498], [2.182, 6.727, 16.172], [0.925, 9.138, 18.92], [6.374, 5.587, 16.579], [7.791, 2.042, 13.227], [6.064, 9.211, 16.803], [8.85, 9.531, 15.877], [6.239, 1.845, 17.049], [7.368, 3.872, 18.809], [0.752, 1.106, 14.37], [4.626, 9.495, 14.35], [3.93, 4.838, 16.154]]}, "run_times": ["melt and quench of 2 cells with the learned potential PET-MAD, 64 runs (164 atoms): 2,298 to 8,428 s each on 4 vCPUs (AMD EPYC, Intel Xeon).", "r²SCAN relaxation, 128 runs (164 atoms): 363 to 3,059 s each on 16 vCPUs (AMD EPYC, Intel Xeon).", "HSE06 single point, 4 runs (164 atoms): 1,008 to 1,417 s each on 16 vCPUs (AMD EPYC, Intel Xeon)."]}